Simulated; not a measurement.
{"formula": "EuTa2O6", "space_group": "P4/mmm", "property": "magnetic moments under pressure", "method": {"name": "r²SCAN, from cells of slightly less and more volume with the shape and atoms relaxed, at 0 K", "program": "dft", "known_error": "In our tests of r²SCAN on three strongly magnetic metals, the net moment's fall with pressure was within 12% of the measured one in two of them, but three times too small in YFe₂, and in 29 crystals whose d ln m/d ln V was 1 or more, another meta-GGA found no magnetic order in half, and typically differed by a factor of two in the rest."}, "notes": ["The values leave out spin–orbit coupling.", "The remaining notes are on the crystal's structure and ground state.", "A real form can lie above another if it is made at high pressure or temperature. DFT can also misrank two forms, as r²SCAN puts rutile above anatase, and hcp Co above bcc.", "r²SCAN can make the volume of a compound of divalent Eu 5% too small.", "r²SCAN can choose the wrong magnetic order in a metal."], "caution": "The crystal's structure or ground state is in some doubt; see the notes after the results.", "values": {"log_moment_slope_with_log_volume": 0.03, "hydrostatic_bulk_modulus_GPa": 219}, "structure": {"cell": {"a": 3.932, "c": 7.954}, "sites": [["Eu", "1a", 0, 0, 0], ["Ta", "2h", 0.5, 0.5, 0.2599], ["O", "1c", 0.5, 0.5, 0], ["O", "1d", 0.5, 0.5, 0.5], ["O", "4i", 0, 0.5, 0.2299]], "relaxed_in": "r²SCAN", "starting_structure": "a calculated one from the Materials Project"}, "ground_state": {"method": "r²SCAN", "program": "dft", "energy_above_hull_meV_per_atom": 22, "magnetic_order": "antiferromagnetic"}, "notes_on_the_results": {"notes": ["With 2% less and more volume (steps of 0.02 in ln V), and the shape and atoms relaxed, in the same magnetic order, the pressure changes by +4.57 and −4.20 GPa, which is a bulk modulus of 219 GPa. Each 1% of volume changes a by 0.35% and c by 0.31%.", "The integral of the spin density's size, which is 0.76 μB per atom, changes by −0.07% when squeezed and by +0.06% when stretched, so d ln m/d ln V is 0.03.", "The remaining notes are on the crystal's structure and ground state.", "The crystal lies 22 meV per atom above another structure of this formula, a measured one (COD 9015926) in space group Pnma.", "r²SCAN puts europium's filled 4f states too high, which often closes a gap. In that functional the crystal's electrons nearly fill whole bands, so the real one may well be a semiconductor.", "Spin–orbit coupling takes the ground state's density of states at the Fermi level from 0.26 to 0.00 per eV per atom."]}, "run_times": {"this_property": ["r²SCAN relaxation in a fixed cell, 5 runs (18 atoms, 392 k-points, spin-polarised): from 31 s to 53 s (both of those: 4 steps) on 16 vCPUs (AMD EPYC), summing to 3.3 min."]}}